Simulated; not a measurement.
{"formula": "La2Pt4AgAs3", "space_group": "P-4m2", "property": "plasma frequency and Fermi velocity", "method": {"name": "r²SCAN", "program": "The DFT code and BoltzTraP2 26.3.1", "known_error": "In our tests on 28 metals, its plasma frequencies missed the measured ones by 13% in the median and were mostly too high, most of all in the magnets Fe and FeSn, at 1.7 and 2.6 times the measured."}, "notes": ["BoltzTraP2 interpolated the bands from 660 irreducible k-points. The sums over the Fermi surface are at 300 K, without spin–orbit coupling. The plasma frequency is Drude's, unscreened. All electrons are taken to have one mean free path λ, which isn't calculated. Correlations that make electrons heavier are left out."], "structure": {"cell": {"a": 4.419, "c": 10.264}, "sites": [["La", "2g", 0, 0.5, 0.2434], ["Pt", "1a", 0, 0, 0], ["Pt", "1b", 0.5, 0.5, 0], ["Pt", "2g", 0, 0.5, 0.6385], ["Ag", "1c", 0.5, 0.5, 0.5], ["As", "1d", 0, 0, 0.5], ["As", "2g", 0, 0.5, 0.8739]], "relaxed_in": "r²SCAN", "starting_structure": "a calculated one from the Alexandria database"}, "values": {"plasma_frequency_eV": 3.46, "rms_fermi_velocity_1e5_m_per_s": 4.22, "resistivity_times_mean_free_path_1e-16_ohm_m2": 19.9, "lowest_plasma_frequency_eV": 2.19, "highest_plasma_frequency_eV": 3.95, "resistivity_times_mean_free_path_along_best_axis_1e-16_ohm_m2": 15.9, "resistivity_times_mean_free_path_along_worst_axis_1e-16_ohm_m2": 39.3}, "ground_state": {"method": "r²SCAN", "program": "dft", "energy_above_hull_meV_per_atom": 127, "magnetic_order": "none"}, "notes_on_the_results": {"notes": ["The plasma frequency is 3.95 eV in the ab plane and 2.19 along c, with a root mean square of 3.46. On their own k-mesh, these sums have 0.52 states per eV and atom at the Fermi level.", "The resistivity times λ is 15.9 × 10⁻¹⁶ Ω m² in the ab plane and 39.3 along c, with a harmonic mean of 19.9."]}, "run_times": {"this_property": ["r²SCAN single point with band energies (10 atoms, 256 k-points, bands at 50 k-points): 38 s on 4 vCPUs (Intel Xeon).", "r²SCAN single point with band energies, 6 runs (10 atoms, 256 k-points): from 15 s (bands at 115 k-points) to 56 s (bands at 320 k-points) on 16 vCPUs (Intel Xeon), summing to 4.1 min.", "BoltzTraP2, band interpolation and Boltzmann transport, 4 runs (10 atoms, 6 bands): from 3 s (115 irreducible k-points) to 6 s (660 irreducible k-points) on 4 vCPUs (Intel Xeon), summing to 18 s.", "Together these used 69 vCPU-minutes."]}}